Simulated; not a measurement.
{"formula": "Ag2MoO5", "space_group": "C2/c", "property": "relaxed structure and formation energy", "method": {"name": "r²SCAN", "program": "dft", "known_error": "On oxides and halides in our tests, it missed measured formation enthalpies by 0.07 eV per atom and volumes by 1% on average. Its competing phases and elements may have used any of our builds. Put on one zero, their energies agreed within 0.13 meV per atom in nine of ten, but about one magnetic run in fifty ended in another state."}, "notes": ["The hull is built from a list of measured and predicted phases of these elements, in the same method. Most of those were relaxed by a learned potential and then loosely by DFT, which in a few left the potential's cell as it was.", "In our tests the cohesive energies of 22 transition metals missed by 0.4 eV per atom on average, and a compound carries its elements' errors in proportion.", "A label such as Ag1 counts that element's sites, in the structure's order.", "The formation energy is relative to fcc Ag, bcc Mo and O₂ molecules.", "Our list of phases has no other structure of this formula, so none was compared.", "Where the moments lie on non-metals, the gap in r²SCAN can be far narrower than a hybrid functional's.", "r²SCAN can choose the wrong magnetic order, or give one to a crystal that really has none."], "caution": "Some of these results are doubtful; see the notes after them.", "values": {"formation_energy_eV_per_atom": -1.078, "energy_above_hull_meV_per_atom": 75, "cohesive_energy_eV_per_atom": 4.27, "band_gap_eV": 0.17, "gap_is_direct": false, "least_direct_gap_eV": 0.21, "density_g_per_cm3": 5.3, "volume_Å3_per_atom": 15.33, "magnetic_order": "antiferromagnetic", "kind_of_order_is_decided_in_this_method": true, "net_moment_μB_per_formula_unit": 0.0, "dimensions_of_bonding": 3, "is_polar": false, "nearest_neighbours_Å": {"Mo–O": 1.76, "Ag–O": 2.08}, "neighbours": {"Ag1": "5 O (4 at 2.16 to 2.26 and 1 at 2.75 Å) [2 more O at 3.09 to 3.12 Å]", "Ag2": "6 O (4 at 2.08 to 2.10 and 2 at 2.69 to 2.97 Å) [1 more O at 3.16 Å]", "Mo": "4 O (2 at 1.76, 1 at 1.77 and 1 at 1.78 Å) [MoO₄ tetrahedron]", "O1": "4 Ag at 2.08 to 2.22 Å", "O2": "1 Mo at 1.76 Å and 1 Ag at 2.26 Å (Mo–O–Ag 146°)", "O3, O4 and O5": "1 Mo at 1.76 to 1.78 Å and 2 Ag (1 at 2.09 to 2.22 and 1 at 2.69 to 2.97 Å)"}, "shortest_distances_of_other_pairs_Å": {"Ag–Ag": 3.22, "Ag–Mo": 3.52}, "lowest_mixture_of_other_formulas": [{"formula": "Ag2MoO4", "space_group": "Fd-3m", "share_of_atoms": 0.875, "formation_energy_eV_per_atom": -1.314, "structure_is_from": "the Materials Project"}, {"formula": "O2", "space_group": "C2/m", "share_of_atoms": 0.125, "formation_energy_eV_per_atom": -0.028, "structure_is_from": "the Materials Project"}], "energy_above_that_mixture_meV_per_atom": 75}, "structure": {"cell": {"a": 14.33, "b": 7.657, "c": 10.264, "beta": 119.39}, "sites": [["Ag", "8f", 0.0379, 0.2105, 0.4875], ["Ag", "8f", 0.1309, 0.0749, 0.8263], ["Mo", "8f", 0.1708, 0.4498, 0.3023], ["O", "8f", 0.0096, 0.0512, 0.8808], ["O", "8f", 0.0712, 0.5677, 0.1496], ["O", "8f", 0.1141, 0.2723, 0.3498], ["O", "8f", 0.2308, 0.1372, 0.7377], ["O", "8f", 0.236, 0.4135, 0.9595]], "relaxed_in": "r²SCAN", "before_relaxation": {"source": "a calculated one from the Alexandria database", "space_group": "C2/c", "cell": {"a": 14.473, "b": 7.96, "c": 10.626, "beta": 121.89}, "sites": [["Ag", "8f", 0.0249, 0.2002, 0.4653], ["Ag", "8f", 0.1323, 0.1078, 0.8287], ["Mo", "8f", 0.1848, 0.4066, 0.3264], ["O", "8f", 0.0122, 0.0967, 0.8796], ["O", "8f", 0.0708, 0.4681, 0.1553], ["O", "8f", 0.139, 0.2284, 0.3852], ["O", "8f", 0.2074, 0.1554, 0.7061], ["O", "8f", 0.2261, 0.4175, 0.9537]]}}, "notes_on_the_results": {"notes": ["DFT reaches this structure both by itself and after a learned potential has taken the relaxation's first steps. No distortion of lower symmetry was looked for, except any that an order of spins or orbitals brings, so the crystal may be unstable against one.", "The crystal's relaxation moved far from the starting structure.", "Through its 5 O, Ag1 shares edges with 3 Ag, and corners with 2 Ag (Ag–O–Ag 115 to 133°) and 3 Mo. Through its 6 O, Ag2 shares edges with 4 Ag, and corners with 2 Ag (Ag–O–Ag 115 to 133°) and 4 Mo. Through its 4 O, Mo shares corners with 7 Ag.", "The band gap is indirect, from the zone-boundary point k = (0.5, 0.5, −0.5) to Γ. The least direct gap lies at the zone-boundary point k = (0.5, 0.5, −0.5). Here k is in the reciprocal axes of the conventional cell."]}, "run_times": {"relaxation_and_ground_state": ["The learned potential PET-MAD, first guess at the structure, which DFT may not use (32 atoms): 19 s on 4 vCPUs (AMD EPYC).", "r²SCAN single point, 40 runs: from 7 s (32 atoms, 60 k-points, light settings) to 2.3 min (32 atoms, 60 k-points, spin-polarised, light settings) on 16 vCPUs, summing to 34 min.", "r²SCAN relaxation, 6 runs (32 atoms): from 19 s (36 k-points, 13 steps) to 2.3 min (45 k-points, spin-polarised, 9 steps) on 16 vCPUs, summing to 6.8 min.", "r²SCAN single point with band energies, 2 runs (32 atoms, 100 k-points, spin-polarised): 2.5 min (bands at 91 k-points) and 3.9 min (bands at 179 k-points) on 16 vCPUs (Intel Xeon).", "Together these used 13 vCPU-hours."]}}